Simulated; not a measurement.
{"formula": "SrCu3Si2", "space_group": "C2/m", "property": "relaxed structure and formation energy", "method": {"name": "r²SCAN", "program": "dft", "known_error": "On alloys and other crystals with few anions or none in our tests, it missed measured formation enthalpies by 0.05 eV per atom and volumes by 1.5% on average. Its competing phases and elements may have used any of our builds. Put on one zero, their energies agreed within 0.13 meV per atom in nine of ten, but about one magnetic run in fifty ended in another state."}, "notes": ["A learned potential took the relaxation's first steps, and DFT finished it. No distortion of lower symmetry was looked for, except any that an order of spins or orbitals brings, so the crystal may be unstable against one.", "The hull is built from a list of measured and predicted phases of these elements, in the same method. Most of those were relaxed by a learned potential and then loosely by DFT, which in a few left the potential's cell as it was.", "In our tests the cohesive energies of 22 transition metals missed by 0.4 eV per atom on average, and a compound carries its elements' errors in proportion.", "The states at the Fermi level are averaged over about 0.1 eV.", "A label such as Cu1 counts that element's sites, in the structure's order.", "The formation energy is relative to fcc Sr (ferromagnetic in r²SCAN, unlike the real metal; the moments lower that metal by about 8 meV per Sr atom), fcc Cu and diamond Si.", "Our list of phases has no other structure of this formula, so none was compared."], "values": {"formation_energy_eV_per_atom": -0.279, "energy_above_hull_meV_per_atom": 54, "cohesive_energy_eV_per_atom": 4.08, "band_gap_eV": 0.0, "states_at_fermi_level_per_eV_per_atom": 0.4, "unenhanced_sommerfeld_coefficient_mJ_per_K2_per_mol_of_atoms": 0.95, "density_g_per_cm3": 5.55, "volume_Å3_per_atom": 16.68, "magnetic_order": "none", "dimensions_of_bonding": 3, "is_polar": false, "nearest_neighbours_Å": {"Cu–Si": 2.34, "Sr–Si": 3.19}, "neighbours": {"Sr": "7 Si (2 at 3.19, 2 at 3.23 and 3 at 3.26 Å), 8 Cu at 3.20 to 3.62 Å and 4 Sr (2 at 3.98 and 2 at 4.00 Å) [1 more Si at 3.92 Å]", "Cu1": "3 Si (2 at 2.34 and 1 at 2.38 Å), 7 Cu at 2.49 to 2.97 Å and 2 Sr at 3.26 and 3.32 Å [1 more Si at 3.18 Å]", "Cu2": "4 Si (1 at 2.38 and 3 at 2.46 Å), 5 Cu (1 at 2.46, 2 at 2.72 and 2 at 2.97 Å) and 3 Sr (2 at 3.20 and 1 at 3.35 Å)", "Cu3": "3 Si (1 at 2.38 and 2 at 2.46 Å), 6 Cu at 2.46 to 2.76 Å and 3 Sr (2 at 3.43 and 1 at 3.62 Å) [1 more Si at 3.08 Å]", "Si1": "6 Cu (2 at 2.38 and 4 at 2.46 Å) and 3 Sr (2 at 3.23 and 1 at 3.26 Å) [1 more Cu at 3.18 Å]", "Si2": "4 Cu (2 at 2.34, 1 at 2.38 and 1 at 2.46 Å), 1 Si at 2.44 Å and 4 Sr (2 at 3.19 and 2 at 3.26 Å) [1 more Cu at 3.08 Å]"}, "lowest_mixture_of_other_formulas": [{"formula": "SrCu9Si4", "space_group": "I4/mcm", "share_of_atoms": 0.467, "formation_energy_eV_per_atom": -0.243, "structure_is_from": "the Materials Project"}, {"formula": "Sr2CuSi3", "space_group": "Fmmm", "share_of_atoms": 0.4, "formation_energy_eV_per_atom": -0.549, "structure_is_from": "OQMD"}, {"formula": "Cu", "share_of_atoms": 0.133}], "energy_above_that_mixture_meV_per_atom": 54}, "structure": {"cell": {"a": 15.26, "b": 3.995, "c": 7.151, "beta": 113.35}, "sites": [["Sr", "4i", 0.1556, 0, 0.0737], ["Cu", "4i", 0.029, 0, 0.3597], ["Cu", "4i", 0.3158, 0, 0.5563], ["Cu", "4i", 0.412, 0, 0.3498], ["Si", "4i", 0.1798, 0, 0.6408], ["Si", "4i", 0.4803, 0, 0.8169]], "relaxed_in": "r²SCAN", "before_relaxation": {"source": "a calculated one from the Alexandria database", "space_group": "C2/m", "cell": {"a": 15.295, "b": 4.017, "c": 7.241, "beta": 113.47}, "sites": [["Sr", "4i", 0.1562, 0, 0.0742], ["Cu", "4i", 0.0296, 0, 0.3595], ["Cu", "4i", 0.3172, 0, 0.5584], ["Cu", "4i", 0.4107, 0, 0.3424], ["Si", "4i", 0.1798, 0, 0.644], ["Si", "4i", 0.4804, 0, 0.8214]]}}, "notes_on_the_results": {"notes": ["The relaxed crystal is itself among the listed phases, one from Alexandria.", "No lower state came from starting with parallel or opposed spins."]}, "run_times": {"relaxation_and_ground_state": ["The learned potential PET-MAD, first guess at the structure, which DFT may not use (12 atoms): 10 s on 4 vCPUs (Intel Xeon).", "r²SCAN single point, 11 runs: from 8 s (12 atoms, 192 k-points, light settings) to 60 s (24 atoms, 80 k-points, spin-polarised, light settings) on 4 vCPUs, summing to 5.6 min.", "r²SCAN single point (24 atoms, 96 k-points, spin-polarised, light settings): 3 s on one H100 GPU.", "r²SCAN relaxation (12 atoms, 200 k-points, 6 steps): 39 s on 4 vCPUs (Intel Xeon 6975P-C).", "r²SCAN single point with band energies (12 atoms, 240 k-points, bands at 296 k-points): 3 s on one H100 GPU.", "Together these used 26 vCPU-minutes and 7 s of an H100."]}}